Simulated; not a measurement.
{"formula": "C14H8O3", "space_group": "P2_12_12", "property": "effective masses", "method": {"name": "r²SCAN+rVV10 without spin–orbit coupling or phonons, as the bare bands' conductivity masses, averaged over each edge's carriers at 300 K", "program": "The DFT code and BoltzTraP2 26.3.1"}, "notes": ["A carrier's mass is the harmonic mean over directions.", "The distance to the next band is the least at one k-point, among the states within 0.1 eV of the edge.", "Values are capped at 50 mₑ. A heavier mass is only rough, and the interpolation's noise can make it far too light.", "Coordinates of k are in the reciprocal axes of the conventional cell.", "The remaining notes are on the crystal's structure and ground state.", "In a crystal of molecules, the gap in r²SCAN+rVV10 was typically 35 to 45% narrower than by G₀W₀ in our tests."], "structure": {"cell": {"a": 3.75, "b": 17.026, "c": 7.312}, "sites": [["C", "4c", 0.0386, 0.0919, 0.3821], ["C", "4c", 0.0637, 0.0409, 0.2311], ["C", "4c", 0.1025, 0.9297, 0.5627], ["C", "4c", 0.1427, 0.1706, 0.3668], ["C", "4c", 0.1849, 0.6492, 0.944], ["C", "4c", 0.2012, 0.0721, 0.0682], ["C", "4c", 0.2133, 0.6991, 0.794], ["H", "4c", 0.0716, 0.6696, 0.0716], ["H", "4c", 0.1165, 0.2081, 0.4856], ["H", "4c", 0.124, 0.7595, 0.8017], ["H", "4c", 0.2252, 0.0347, 0.9494], ["O", "2a", 0, 0, 0.6402], ["O", "4c", 0.2256, 0.3867, 0.3407]], "relaxed_in": "r²SCAN+rVV10", "starting_structure": "a measured one from the Crystallography Open Database"}, "values": {"electron_mass_mₑ": 4.0, "electron_masses_by_direction_mₑ": {"along c": 2.6, "along a": 2.9, "along b": "over 50"}, "electron_density_of_states_mass_mₑ": 6.1, "effective_density_of_conduction_states_at_300_K_per_cm3": 3.7e+20, "conduction_bottom_at": "zone-boundary point k = (0.5, 0.5, 0)", "distance_to_the_next_conduction_band_eV": 0.0, "hole_mass_mₑ": 10, "hole_masses_by_direction_mₑ": {"along a": 4.2, "along b": 18, "along c": "over 50"}, "hole_density_of_states_mass_mₑ": 10, "effective_density_of_valence_states_at_300_K_per_cm3": 8.1e+20, "valence_top_at": "zone-boundary point k = (0, 0, 0.5)", "distance_to_the_next_valence_band_eV": 0.0}, "ground_state": {"method": "r²SCAN+rVV10", "program": "dft", "energy_above_hull_meV_per_atom": 233, "magnetic_order": "none"}, "notes_on_the_results": {"notes": ["Electrons, whose edge lies at the zone-boundary point k = (0.5, 0.5, 0): 2.58 mₑ along c, 2.87 along a and 190 along b, with a harmonic mean of 4.05. Their density-of-states mass, with all bands and valleys, is 6.05 mₑ. Two bands meet at the edge, to within 5 meV.", "Holes, whose edge lies at the zone-boundary point k = (0, 0, 0.5): 4.23 mₑ along a, 18.5 along b and 98 along c, with a harmonic mean of 9.99. Their density-of-states mass, with all bands and valleys, is 10.1 mₑ. At the edge's own wavevector, the next band lies 0.05 eV lower. Among the states within 0.1 eV of the edge, that vertical distance falls to zero."], "on_the_method": {"known_error": "We have no test on crystals of molecules or on bands as narrow as its electrons' and holes', whose masses depend strongly on the functional, and whose real carriers often hop as small polarons."}}, "run_times": {"this_property": ["r²SCAN+rVV10 single point with band energies, 6 runs (50 atoms, 20 k-points): from 7 s (bands at 1 k-point) to 77 s (bands at 320 k-points) on 16 vCPUs (Intel Xeon), summing to 4.0 min.", "BoltzTraP2, band interpolation and Boltzmann transport (50 atoms, 8 bands, 173 irreducible k-points): 4 s on 4 vCPUs (AMD EPYC).", "Together these used 64 vCPU-minutes."]}}